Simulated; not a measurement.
{"formula": "CrSb2", "space_group": "Pnnm", "property": "relaxed structure and ground state", "method": {"name": "SCAN", "program": "VASP 6.6.1", "in_general": "The crystal is relaxed with density functional theory in VASP, a plane-wave PAW code, using SCAN, a meta-GGA functional, with spin. DFT starts from a learned potential's guess (PET-MAD or PET-OMat) where that lies near the starting structure, and from the starting structure too where the guess goes far. A few collinear magnetic orders are tried wherever a moment survives, and the relaxation keeps the starting symmetry unless such an order lowers it. All this is at 0 K, for perfectly ordered crystals, without zero-point energy, spin–orbit coupling, a Hubbard U or long-range dispersion forces. VASP gives the energies, forces and stresses, and our own optimiser moves the atoms and the cell, with the stress corrected for the finite cutoff."}, "values": {"volume_Å3_per_atom": 22.94, "density_g_per_cm3": 7.13, "formation_energy_eV_per_atom": -0.028, "band_gap_eV": 0.0, "magnetic_order": "antiferromagnetic", "net_spin_moment_μB_per_formula_unit": 0.0, "largest_atomic_spin_moment_μB": 2.98}, "structure": {"cell": {"a": 6.034, "b": 6.902, "c": 3.305}, "sites": [["Cr", "2a", 0, 0, 0], ["Sb", "4g", 0.178, 0.3637, 0]], "relaxed_in": "SCAN", "starting_structure": "a measured one from the Crystallography Open Database", "before_relaxation": {"space_group": "Pnnm", "cell": {"a": 6.027, "b": 6.874, "c": 3.272}, "sites": [["Cr", "2a", 0, 0, 0], ["Sb", "4g", 0.1764, 0.3638, 0]]}}, "measured": ["Measured at an unlisted temperature: a = 6.027 Å, b = 6.874 Å and c = 3.272 Å (Acta Chemica Scandinavica A 33, 469, 1979; COD 9012573). The relaxed volume is 1.5% larger. In the measured cell, the relaxed fractional coordinates put every atom within 0.01 Å of its measured place."], "notes_on_the_results": {"notes": ["Relaxed CrSb₂: space group Pnnm, 6 atoms in the primitive cell, 22.94 Å³ per atom, 7.13 g/cm³", "Neighbours: Cr has 6 Sb (4 at 2.72 and 2 at 2.73 Å) and 2 Cr at 3.30 Å. Sb has 3 Cr (2 at 2.72 and 1 at 2.73 Å) and 1 Sb at 2.86 Å.", "Formation energy: −0.028 eV per atom, from antiferromagnetic bcc Cr (space group Im-3m) and rhombohedral Sb (space group R-3m).", "Magnetism: antiferromagnetic, with no net moment. Spins are opposed in all of the Cr–Cr pairs at 3.30 Å. The spins form alternating (011) layers, 3.0 Å apart. The moments within atomic spheres, whose radii are about 0.4 of each atom's shortest bond and so grow with it, are Cr ±2.98, Sb ±0.05 μB.", "This is the lowest state found from 13 collinear starts. On the structure relaxed from parallel spins, rougher runs with fewer k-points give the states these energies in meV per Cr, by the share of Cr–Cr pairs that are opposed: all at 3.40 Å, half at 6.01 Å and half at 6.91 Å, −43; all at 3.40 Å, all at 6.01 Å and 1/3 at 6.91 Å, −42; all at 3.40 Å, half at 6.01 Å and 1/3 at 6.91 Å, −40; this order (all at 3.40 Å, none at 6.01 Å and all at 6.91 Å), −40; parallel, 0. With each relaxed and with the full k-points, this state lies 67 meV per Cr below parallel spins. The order that is lowest in the list ends 7.7 meV per Cr above this one. The list leaves out further states, from −38 up.", "This order strains the crystal by up to 0.4% and shifts atoms by up to 0.01 Å, which is averaged out in the structure above.", "Band gap (SCAN): none, as the valence and conduction bands overlap, by at least 0.40 eV. The density of states at the Fermi level, averaged over about 0.1 eV, is 0.23 per eV per atom."]}, "run_times": {"this_calculation": ["VASP, SCAN single point, 10 runs (6 atoms, spin-polarised, light settings): from 3.7 min (32 k-points) to 10 min (288 k-points) on 4 vCPUs, summing to 76 min.", "VASP, SCAN single point, 14 runs (spin-polarised): from 6.3 min (6 atoms, 320 k-points) to 59 min (24 atoms, 72 k-points, light settings) on 16 vCPUs, summing to 5.3 h.", "VASP, SCAN single point, 2 runs (24 atoms, 96 k-points, spin-polarised): 72 to 92 min each on 32 vCPUs (AMD EPYC).", "The learned potential PET-OMat, finite-difference Hessian to precondition DFT's relaxation, 5 runs: from 6 s (12 atoms) to 17 s (6 atoms) on 4 vCPUs (AMD EPYC), summing to 54 s.", "VASP, SCAN relaxation, 2 runs (6 atoms, spin-polarised): 19 min (320 k-points, 4 steps) and 19 min (144 k-points, 6 steps) on 16 vCPUs (Intel Xeon).", "VASP, SCAN relaxation, 3 runs (spin-polarised, 5 steps): from 58 min (12 atoms, 96 k-points) to 2.1 h (24 atoms, 36 k-points) on 32 vCPUs, summing to 5.1 h.", "VASP, SCAN single point with band energies (12 atoms, 192 k-points, bands at 206 k-points, spin-polarised): 47 min on 32 vCPUs (AMD EPYC).", "Together these used 375 vCPU-hours."]}}